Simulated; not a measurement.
{"formula": "BaAu2GaSn", "space_group": "I-4m2", "property": "electric field gradients and quadrupole couplings", "method": {"name": "r²SCAN", "program": "dft", "known_error": "These runs use's own PAW data, which differ from the ground state's."}, "notes": ["The gradients are for atoms at rest. Vzz is the tensor's principal value of largest size. A coupling is the size of eQVzz/h, for the isotope's tabulated quadrupole moment Q (Stone, IAEA, INDC(NDS)-0833, 2021).", "Spin–orbit coupling is left out, which can move the gradients at and beside Au and Sn. In our tests it moved some heavy elements' by next to nothing, and Bi's in Bi₂Se₃ by over half."], "caution": "Some of these results are doubtful; see the notes after them.", "values": {"sites": {"Ba": {"Vzz_1e21_V_per_m2": 6.78, "asymmetry": 0.0, "isotope": "137Ba", "quadrupole_coupling_size_MHz": 38.7, "highest_NQR_line_MHz": 19.3}, "Au": {"Vzz_1e21_V_per_m2": 8.56, "asymmetry": 0.17, "Vzz_axis": "at right angles to c", "isotope": "197Au", "quadrupole_coupling_size_MHz": 113, "highest_NQR_line_MHz": 56.9}, "Ga": {"Vzz_1e21_V_per_m2": -3.29, "asymmetry": 0.0, "isotope": "69Ga", "quadrupole_coupling_size_MHz": 13.6, "highest_NQR_line_MHz": 6.79}, "Sn": {"Vzz_1e21_V_per_m2": -11.1, "asymmetry": 0.0}}}, "structure": {"cell": {"a": 4.68, "c": 11.361}, "sites": [["Ba", "2a", 0, 0, 0], ["Au", "4e", 0, 0, 0.3748], ["Ga", "2c", 0, 0.5, 0.25], ["Sn", "2d", 0, 0.5, 0.75]], "relaxed_in": "r²SCAN", "starting_structure": "a calculated one from the Alexandria database"}, "ground_state": {"method": "r²SCAN", "program": "dft", "energy_above_hull_meV_per_atom": 43, "magnetic_order": "none"}, "notes_on_the_results": {"notes": ["By Löwdin's projections in the DFT code, Au's d orbitals hold 9.62 electrons, and dxy + dx²−y² − (dxz + dyz)/2 − dz² is +0.02, with z along the axis of Vzz. These counts move charge from anions to cations, so they compare only between sites with like neighbours, and to about 0.03 electron. A positive imbalance makes Vzz more positive, but uneven p orbitals, which aren't counted, often outweigh it.", "The gradient at Au is less sure than the known error says. Those of linear gold(I) were 11 to 38% too small, and those of square-planar gold(III) up to 1.9 mm/s off, most of all where the measured one is near zero.", "At Ba, Ga and Sn, a coarser mesh of k-points may change the gradient by up to a quarter, or by 0.04 × 10²¹ V/m² where it is small.", "The remaining notes are on the crystal's structure and ground state.", "Another structure of this formula, one from OQMD in space group P4/nmm, lies 41 meV per atom below the crystal."]}, "run_times": {"this_property": ["r²SCAN single point with electric field gradients (5 atoms, 3,200 k-points): 48 s on 4 vCPUs (Intel Xeon).", "r²SCAN single point with electric field gradients on a coarser k-mesh as a check (5 atoms, 1,600 k-points): 38 s on 4 vCPUs (Intel Xeon).", "r²SCAN single point (5 atoms, 864 k-points): 51 s on 4 vCPUs (Intel Xeon).", "Together these used 9.1 vCPU-minutes."]}}